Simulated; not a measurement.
{"series": "exchange with a surface group, as the crystal changes (reaction: BCl₃(g) + H* → BCl₂* + HCl(g); face: (110); cover of the other sites: H)", "what_changes": "the crystal", "about": "These values are gathered from the members' own records, and the series may have further members that aren't given here. A pair of members is compared in the methods that have both. The methods disagree on it if two put it in opposite orders, each by more than any stated margin, and it's otherwise too close to tell if one is within that margin. Signs are counted likewise. A percentage is null where the mean size is within the margin. Agreement between methods doesn't show that they're right.", "quantities": [{"quantity": "the barrier from the lowest earlier minimum on the surface to the saddle, in eV", "methods_and_checks": ["Plane-wave PAW DFT on slabs in the DFT code, with no zero-point terms. A learned potential proposed the structures, r²SCAN+rVV10 converged them, and any other method is a single point on those. This sort of step hasn't been checked against measurements. Where 17 of our saddles' energies from the gas were set against experiments, mostly for small molecules on silicon and metals, r²SCAN+rVV10 was off by 0.38 eV on average (70% of their mean size), and too low in 16. On the same structures the error was 0.30 eV (55%) in rev-vdW-DF2, 0.28 eV (51%) in RPBE. RPBE has no dispersion term, so can put a state that dispersion binds, as it does a large adsorbed molecule, far too high. The methods' agreement is therefore also counted without it. A value “on a cluster” is a hybrid's on the slab, corrected to the named method on a cluster that is cut from it, and so isn't independent of that hybrid's."], "members": [{"member": "Ge, at a surface Ge atom", "r²SCAN+rVV10": 1.69, "CCSD(T) on a cluster": 1.99, "HSE06-D3(BJ)": 1.7, "rev-vdW-DF2": 1.6, "RPBE": 1.94, "ωB97M-V": 2.03}, {"member": "Si, at a surface Si atom", "r²SCAN+rVV10": 1.92, "CCSD(T) on a cluster": 2.21, "HSE06-D3(BJ)": 1.91, "rev-vdW-DF2": 1.82, "RPBE": 2.2, "ωB97M-V": 2.24}], "agreement": {"margin": 0.03, "all methods but CCSD(T) on a cluster and RPBE": {"on_each_member's_sign": {"agree": 2, "disagree": 0}, "on_each_pair's_order": {"agree": 1, "disagree": 0}}, "all methods": {"on_each_member's_sign": {"agree": 2, "disagree": 0}, "on_each_pair's_order": {"agree": 1, "disagree": 0}}, "HSE06-D3(BJ) against r²SCAN+rVV10": {"on_each_member's_sign": {"agree": 2, "disagree": 0}, "on_each_pair's_order": {"agree": 1, "disagree": 0}, "mean_difference": 0.0, "mean_absolute_difference_as_percent_of_the_mean_size": 0.6, "mean_absolute_difference_in_changes_between_members_as_percent_of_their_mean_size": 8.7}, "rev-vdW-DF2 against r²SCAN+rVV10": {"on_each_member's_sign": {"agree": 2, "disagree": 0}, "on_each_pair's_order": {"agree": 1, "disagree": 0}, "mean_difference": -0.095, "mean_absolute_difference_as_percent_of_the_mean_size": 5.3, "mean_absolute_difference_in_changes_between_members_as_percent_of_their_mean_size": 4.3}, "ωB97M-V against r²SCAN+rVV10": {"on_each_member's_sign": {"agree": 2, "disagree": 0}, "on_each_pair's_order": {"agree": 1, "disagree": 0}, "mean_difference": 0.33, "mean_absolute_difference_as_percent_of_the_mean_size": 18.3, "mean_absolute_difference_in_changes_between_members_as_percent_of_their_mean_size": 8.7}, "CCSD(T) on a cluster against r²SCAN+rVV10": {"on_each_member's_sign": {"agree": 2, "disagree": 0}, "on_each_pair's_order": {"agree": 1, "disagree": 0}, "mean_difference": 0.295, "mean_absolute_difference_as_percent_of_the_mean_size": 16.3, "mean_absolute_difference_in_changes_between_members_as_percent_of_their_mean_size": 4.3}, "RPBE against r²SCAN+rVV10": {"on_each_member's_sign": {"agree": 2, "disagree": 0}, "on_each_pair's_order": {"agree": 1, "disagree": 0}, "mean_difference": 0.265, "mean_absolute_difference_as_percent_of_the_mean_size": 14.7, "mean_absolute_difference_in_changes_between_members_as_percent_of_their_mean_size": 13.0}}}, {"quantity": "the largest rise on the whole way from the reactants to the products, any desorption included, in eV", "methods_and_checks": ["Plane-wave PAW DFT on slabs in the DFT code, with no zero-point terms. A learned potential proposed the structures, r²SCAN+rVV10 converged them, and any other method is a single point on those. This sort of step hasn't been checked against measurements. Where 17 of our saddles' energies from the gas were set against experiments, mostly for small molecules on silicon and metals, r²SCAN+rVV10 was off by 0.38 eV on average (70% of their mean size), and too low in 16. On the same structures the error was 0.30 eV (55%) in rev-vdW-DF2, 0.28 eV (51%) in RPBE. RPBE has no dispersion term, so can put a state that dispersion binds, as it does a large adsorbed molecule, far too high. The methods' agreement is therefore also counted without it. A value “on a cluster” is a hybrid's on the slab, corrected to the named method on a cluster that is cut from it, and so isn't independent of that hybrid's."], "members": [{"member": "Ge, at a surface Ge atom", "r²SCAN+rVV10": 1.69, "CCSD(T) on a cluster": 1.99, "HSE06-D3(BJ)": 1.7, "rev-vdW-DF2": 1.6, "RPBE": 2.09, "ωB97M-V": 2.03}, {"member": "Si, at a surface Si atom", "r²SCAN+rVV10": 1.92, "CCSD(T) on a cluster": 2.21, "HSE06-D3(BJ)": 1.91, "rev-vdW-DF2": 1.82, "RPBE": 2.34, "ωB97M-V": 2.24}], "agreement": {"margin": 0.03, "all methods but CCSD(T) on a cluster and RPBE": {"on_each_member's_sign": {"agree": 2, "disagree": 0}, "on_each_pair's_order": {"agree": 1, "disagree": 0}}, "all methods": {"on_each_member's_sign": {"agree": 2, "disagree": 0}, "on_each_pair's_order": {"agree": 1, "disagree": 0}}, "HSE06-D3(BJ) against r²SCAN+rVV10": {"on_each_member's_sign": {"agree": 2, "disagree": 0}, "on_each_pair's_order": {"agree": 1, "disagree": 0}, "mean_difference": 0.0, "mean_absolute_difference_as_percent_of_the_mean_size": 0.6, "mean_absolute_difference_in_changes_between_members_as_percent_of_their_mean_size": 8.7}, "rev-vdW-DF2 against r²SCAN+rVV10": {"on_each_member's_sign": {"agree": 2, "disagree": 0}, "on_each_pair's_order": {"agree": 1, "disagree": 0}, "mean_difference": -0.095, "mean_absolute_difference_as_percent_of_the_mean_size": 5.3, "mean_absolute_difference_in_changes_between_members_as_percent_of_their_mean_size": 4.3}, "ωB97M-V against r²SCAN+rVV10": {"on_each_member's_sign": {"agree": 2, "disagree": 0}, "on_each_pair's_order": {"agree": 1, "disagree": 0}, "mean_difference": 0.33, "mean_absolute_difference_as_percent_of_the_mean_size": 18.3, "mean_absolute_difference_in_changes_between_members_as_percent_of_their_mean_size": 8.7}, "CCSD(T) on a cluster against r²SCAN+rVV10": {"on_each_member's_sign": {"agree": 2, "disagree": 0}, "on_each_pair's_order": {"agree": 1, "disagree": 0}, "mean_difference": 0.295, "mean_absolute_difference_as_percent_of_the_mean_size": 16.3, "mean_absolute_difference_in_changes_between_members_as_percent_of_their_mean_size": 4.3}, "RPBE against r²SCAN+rVV10": {"on_each_member's_sign": {"agree": 2, "disagree": 0}, "on_each_pair's_order": {"agree": 1, "disagree": 0}, "mean_difference": 0.41, "mean_absolute_difference_as_percent_of_the_mean_size": 22.7, "mean_absolute_difference_in_changes_between_members_as_percent_of_their_mean_size": 8.7}}}, {"quantity": "the saddle's energy from the gas, in eV", "methods_and_checks": ["Plane-wave PAW DFT on slabs in the DFT code, with no zero-point terms. A learned potential proposed the structures, r²SCAN+rVV10 converged them, and any other method is a single point on those. This sort of step hasn't been checked against measurements. Where 17 of our saddles' energies from the gas were set against experiments, mostly for small molecules on silicon and metals, r²SCAN+rVV10 was off by 0.38 eV on average (70% of their mean size), and too low in 16. On the same structures the error was 0.30 eV (55%) in rev-vdW-DF2, 0.28 eV (51%) in RPBE. RPBE has no dispersion term, so can put a state that dispersion binds, as it does a large adsorbed molecule, far too high. The methods' agreement is therefore also counted without it. A value “on a cluster” is a hybrid's on the slab, corrected to the named method on a cluster that is cut from it, and so isn't independent of that hybrid's."], "members": [{"member": "Ge, at a surface Ge atom", "r²SCAN+rVV10": 1.41, "CCSD(T) on a cluster": 1.67, "HSE06-D3(BJ)": 1.33, "rev-vdW-DF2": 1.33, "RPBE": 2.09, "ωB97M-V": 1.7}, {"member": "Si, at a surface Si atom", "r²SCAN+rVV10": 1.65, "CCSD(T) on a cluster": 1.89, "HSE06-D3(BJ)": 1.55, "rev-vdW-DF2": 1.55, "RPBE": 2.34, "ωB97M-V": 1.91}], "agreement": {"margin": 0.03, "all methods but CCSD(T) on a cluster and RPBE": {"on_each_member's_sign": {"agree": 2, "disagree": 0}, "on_each_pair's_order": {"agree": 1, "disagree": 0}}, "all methods": {"on_each_member's_sign": {"agree": 2, "disagree": 0}, "on_each_pair's_order": {"agree": 1, "disagree": 0}}, "HSE06-D3(BJ) against r²SCAN+rVV10": {"on_each_member's_sign": {"agree": 2, "disagree": 0}, "on_each_pair's_order": {"agree": 1, "disagree": 0}, "mean_difference": -0.09, "mean_absolute_difference_as_percent_of_the_mean_size": 5.9, "mean_absolute_difference_in_changes_between_members_as_percent_of_their_mean_size": 8.3}, "rev-vdW-DF2 against r²SCAN+rVV10": {"on_each_member's_sign": {"agree": 2, "disagree": 0}, "on_each_pair's_order": {"agree": 1, "disagree": 0}, "mean_difference": -0.09, "mean_absolute_difference_as_percent_of_the_mean_size": 5.9, "mean_absolute_difference_in_changes_between_members_as_percent_of_their_mean_size": 8.3}, "ωB97M-V against r²SCAN+rVV10": {"on_each_member's_sign": {"agree": 2, "disagree": 0}, "on_each_pair's_order": {"agree": 1, "disagree": 0}, "mean_difference": 0.275, "mean_absolute_difference_as_percent_of_the_mean_size": 18.0, "mean_absolute_difference_in_changes_between_members_as_percent_of_their_mean_size": 12.5}, "CCSD(T) on a cluster against r²SCAN+rVV10": {"on_each_member's_sign": {"agree": 2, "disagree": 0}, "on_each_pair's_order": {"agree": 1, "disagree": 0}, "mean_difference": 0.25, "mean_absolute_difference_as_percent_of_the_mean_size": 16.3, "mean_absolute_difference_in_changes_between_members_as_percent_of_their_mean_size": 8.3}, "RPBE against r²SCAN+rVV10": {"on_each_member's_sign": {"agree": 2, "disagree": 0}, "on_each_pair's_order": {"agree": 1, "disagree": 0}, "mean_difference": 0.685, "mean_absolute_difference_as_percent_of_the_mean_size": 44.8, "mean_absolute_difference_in_changes_between_members_as_percent_of_their_mean_size": 4.2}}}, {"quantity": "the adsorption energy, in eV", "methods_and_checks": ["Plane-wave PAW DFT on slabs in the DFT code, with no zero-point terms. A learned potential proposed the structures, r²SCAN+rVV10 converged them, and any other method is a single point on those. This sort of step hasn't been checked against measurements. Where 17 of our saddles' energies from the gas were set against experiments, mostly for small molecules on silicon and metals, r²SCAN+rVV10 was off by 0.38 eV on average (70% of their mean size), and too low in 16. On the same structures the error was 0.30 eV (55%) in rev-vdW-DF2, 0.28 eV (51%) in RPBE. RPBE has no dispersion term, so can put a state that dispersion binds, as it does a large adsorbed molecule, far too high. The methods' agreement is therefore also counted without it. A value “on a cluster” is a hybrid's on the slab, corrected to the named method on a cluster that is cut from it, and so isn't independent of that hybrid's."], "members": [{"member": "Ge, at a surface Ge atom", "r²SCAN+rVV10": -0.28, "CCSD(T) on a cluster": -0.32, "HSE06-D3(BJ)": -0.37, "rev-vdW-DF2": -0.27, "RPBE": 0.15, "ωB97M-V": -0.33}, {"member": "Si, at a surface Si atom", "r²SCAN+rVV10": -0.27, "CCSD(T) on a cluster": -0.32, "HSE06-D3(BJ)": -0.36, "rev-vdW-DF2": -0.28, "RPBE": 0.15, "ωB97M-V": -0.33}], "agreement": {"margin": 0.03, "all methods but CCSD(T) on a cluster and RPBE": {"on_each_member's_sign": {"agree": 2, "disagree": 0}, "on_each_pair's_order": {"agree": 0, "disagree": 0, "too_close_to_tell": 1}}, "all methods": {"on_each_member's_sign": {"agree": 0, "disagree": 2}, "on_each_pair's_order": {"agree": 0, "disagree": 0, "too_close_to_tell": 1}}, "HSE06-D3(BJ) against r²SCAN+rVV10": {"on_each_member's_sign": {"agree": 2, "disagree": 0}, "on_each_pair's_order": {"agree": 0, "disagree": 0, "too_close_to_tell": 1}, "mean_difference": -0.09, "mean_absolute_difference_as_percent_of_the_mean_size": 32.7, "mean_absolute_difference_in_changes_between_members_as_percent_of_their_mean_size": null}, "rev-vdW-DF2 against r²SCAN+rVV10": {"on_each_member's_sign": {"agree": 2, "disagree": 0}, "on_each_pair's_order": {"agree": 0, "disagree": 0, "too_close_to_tell": 1}, "mean_difference": 0.0, "mean_absolute_difference_as_percent_of_the_mean_size": 3.6, "mean_absolute_difference_in_changes_between_members_as_percent_of_their_mean_size": null}, "ωB97M-V against r²SCAN+rVV10": {"on_each_member's_sign": {"agree": 2, "disagree": 0}, "on_each_pair's_order": {"agree": 0, "disagree": 0, "too_close_to_tell": 1}, "mean_difference": -0.055, "mean_absolute_difference_as_percent_of_the_mean_size": 20.0, "mean_absolute_difference_in_changes_between_members_as_percent_of_their_mean_size": null}, "CCSD(T) on a cluster against r²SCAN+rVV10": {"on_each_member's_sign": {"agree": 2, "disagree": 0}, "on_each_pair's_order": {"agree": 0, "disagree": 0, "too_close_to_tell": 1}, "mean_difference": -0.045, "mean_absolute_difference_as_percent_of_the_mean_size": 16.4, "mean_absolute_difference_in_changes_between_members_as_percent_of_their_mean_size": null}, "RPBE against r²SCAN+rVV10": {"on_each_member's_sign": {"agree": 0, "disagree": 2}, "on_each_pair's_order": {"agree": 0, "disagree": 0, "too_close_to_tell": 1}, "mean_difference": 0.425, "mean_absolute_difference_as_percent_of_the_mean_size": 154.5, "mean_absolute_difference_in_changes_between_members_as_percent_of_their_mean_size": null}}}, {"quantity": "the reaction energy, in eV", "methods_and_checks": ["Plane-wave PAW DFT on slabs in the DFT code, with no zero-point terms. A learned potential proposed the structures, r²SCAN+rVV10 converged them, and any other method is a single point on those. This sort of step hasn't been checked against measurements. Where 17 of our saddles' energies from the gas were set against experiments, mostly for small molecules on silicon and metals, r²SCAN+rVV10 was off by 0.38 eV on average (70% of their mean size), and too low in 16. On the same structures the error was 0.30 eV (55%) in rev-vdW-DF2, 0.28 eV (51%) in RPBE. RPBE has no dispersion term, so can put a state that dispersion binds, as it does a large adsorbed molecule, far too high. The methods' agreement is therefore also counted without it. A value “on a cluster” is a hybrid's on the slab, corrected to the named method on a cluster that is cut from it, and so isn't independent of that hybrid's."], "members": [{"member": "Ge, at a surface Ge atom", "r²SCAN+rVV10": 0.67, "HSE06-D3(BJ)": 0.53, "rev-vdW-DF2": 0.65, "RPBE": 1.0, "ωB97M-V": 0.62}, {"member": "Si, at a surface Si atom", "r²SCAN+rVV10": 0.84, "CCSD(T) on a cluster": 0.75, "HSE06-D3(BJ)": 0.69, "rev-vdW-DF2": 0.79, "RPBE": 1.14, "ωB97M-V": 0.8}], "agreement": {"margin": 0.03, "all methods but RPBE and CCSD(T) on a cluster": {"on_each_member's_sign": {"agree": 2, "disagree": 0}, "on_each_pair's_order": {"agree": 1, "disagree": 0}}, "all methods": {"on_each_member's_sign": {"agree": 2, "disagree": 0}, "on_each_pair's_order": {"agree": 1, "disagree": 0}}, "HSE06-D3(BJ) against r²SCAN+rVV10": {"on_each_member's_sign": {"agree": 2, "disagree": 0}, "on_each_pair's_order": {"agree": 1, "disagree": 0}, "mean_difference": -0.145, "mean_absolute_difference_as_percent_of_the_mean_size": 19.2, "mean_absolute_difference_in_changes_between_members_as_percent_of_their_mean_size": 5.9}, "rev-vdW-DF2 against r²SCAN+rVV10": {"on_each_member's_sign": {"agree": 2, "disagree": 0}, "on_each_pair's_order": {"agree": 1, "disagree": 0}, "mean_difference": -0.035, "mean_absolute_difference_as_percent_of_the_mean_size": 4.6, "mean_absolute_difference_in_changes_between_members_as_percent_of_their_mean_size": 17.6}, "ωB97M-V against r²SCAN+rVV10": {"on_each_member's_sign": {"agree": 2, "disagree": 0}, "on_each_pair's_order": {"agree": 1, "disagree": 0}, "mean_difference": -0.045, "mean_absolute_difference_as_percent_of_the_mean_size": 6.0, "mean_absolute_difference_in_changes_between_members_as_percent_of_their_mean_size": 5.9}, "RPBE against r²SCAN+rVV10": {"on_each_member's_sign": {"agree": 2, "disagree": 0}, "on_each_pair's_order": {"agree": 1, "disagree": 0}, "mean_difference": 0.315, "mean_absolute_difference_as_percent_of_the_mean_size": 41.7, "mean_absolute_difference_in_changes_between_members_as_percent_of_their_mean_size": 17.6}}}]}